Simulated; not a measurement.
{"formula": "Bi5CoFe4O15", "space_group": "P1", "property": "refractive index and optical absorption", "method": {"name": "r²SCAN+U by independent particles, moved to HSE06's gap, without excitons, local fields, phonons or spin–orbit coupling", "program": "dft", "known_error": "We have no test on magnets, and in our tests on 54 other crystals with direct gaps over 1.2 eV, it missed the refractive index measured below the gap by 3% on average."}, "notes": ["In a magnet one shift for all transitions is crude, and those within an ion's own shell, which colour many such crystals, are missing. If p, d or f levels of Bi form a band edge, spin–orbit coupling mixes them, which can brighten a weak or forbidden transition, though not one that parity forbids.", "Spin–orbit coupling, which is left out, narrows the band gap by an estimated 0.15 eV, and may move the onsets by as much.", "The onsets share the error of HSE06's gap. In our tests on 44 magnetic insulators of 3d metals, HSE06 missed the measured gap, mostly an edge of absorption, by 0.7 eV on average, and was usually too wide.", "The remaining notes are on the crystal's structure and ground state.", "In our tests on oxides, the gap in r²SCAN with a U missed measured ones by 0.5 eV on average, and was about as often too wide as too narrow.", "With spin–orbit coupling a gap in r²SCAN+U is usually too narrow, so it needn't be nearer the real one than the gap without.", "r²SCAN+U can choose the wrong magnetic order, or give one to a crystal that really has none."], "caution": "The crystal's structure or ground state is in some doubt; see the notes after the results.", "values": {"refractive_index_at_long_wavelengths": 2.33, "electronic_permittivity": 5.41, "refractive_index_at_589_nm": 2.44, "refractive_index_at_589_nm_by_polarisation": {"at 31° from c": 2.37, "at 45° from a": 2.44, "at 33° from b": 2.5}, "birefringence_at_long_wavelengths": 0.112, "birefringence_at_589_nm": 0.137, "abbe_number": 15, "onset_of_direct_absorption_at_1_per_μm_eV": 3.32, "onset_above_band_gap_eV": 0.21, "onset_of_direct_absorption_at_10_per_μm_eV": 3.44, "direct_absorption_at_589_nm_per_μm": 0, "efficiency_of_an_ideal_solar_cell_0.5_μm_thick_by_direct_absorption_percent": 2.2}, "structure": {"cell": {"a": 3.755, "b": 5.972, "c": 15.083, "alpha": 87.53, "beta": 88.56, "gamma": 88.5}, "sites": [["Bi", "1a", 0, 0, 0], ["Bi", "1a", -0.0006, 0.7978, 0.5982], ["Bi", "1a", -0.006, 0.4007, 0.7997], ["Bi", "1a", 0.0239, 0.1825, 0.404], ["Bi", "1a", -0.0008, 0.5988, 0.2014], ["Co", "1a", 0.5547, 0.7146, 0.423], ["Fe", "1a", 0.5499, 0.3222, 0.625], ["Fe", "1a", 0.5547, 0.1204, 0.2276], ["Fe", "1a", 0.553, 0.5205, 0.0267], ["Fe", "1a", 0.5512, 0.9208, 0.8259], ["O", "1a", 0.0485, 0.4031, 0.6536], ["O", "1a", 0.052, 0.1956, 0.257], ["O", "1a", 0.0517, 0.601, 0.0551], ["O", "1a", 0.0502, -0.0008, 0.8547], ["O", "1a", 0.0512, 0.8084, 0.4524], ["O", "1a", 0.5613, 0.3985, 0.1531], ["O", "1a", 0.5549, 0.6042, 0.5505], ["O", "1a", 0.5577, 0.2012, 0.7517], ["O", "1a", 0.5527, 0.0099, 0.3566], ["O", "1a", 0.5577, 0.8032, 0.9534], ["O", "1a", 0.5795, 0.4905, 0.3521], ["O", "1a", 0.5857, 0.2756, 0.9556], ["O", "1a", 0.5796, 0.077, 0.5547], ["O", "1a", 0.5842, 0.8708, 0.1591], ["O", "1a", 0.5801, 0.6726, 0.7565]], "relaxed_in": "r²SCAN+U (U = 2.3 eV on Co and 2.5 eV on Fe)", "starting_structure": "a calculated one from the Materials Project"}, "ground_state": {"method": "r²SCAN+U", "program": "dft", "energy_above_hull_meV_per_atom": 16, "magnetic_order": "antiferromagnetic"}, "notes_on_the_results": {"notes": ["Every transition is moved up by 0.95 eV, which makes the least direct gap 3.23 eV, as in HSE06. The band gap in HSE06 is 3.11 eV, and without phonons nothing is absorbed between the two. The calculated cell, of 50 atoms, is nearly 10 copies of a smaller one, whose bands it folds together, so the least direct gap here may be an indirect gap of that smaller cell.", "The transition across r²SCAN+U's least direct gap is weak: its Kane energy 2|p|²/m is 0.05 eV, as a mean over polarisations. Several states lie at each end, and the Kane energy is summed over those at one end. The first transition at that point whose mean Kane energy is 1 eV or more lies 0.58 eV higher.", "The polarisations' onsets lie close together: their spread, from where one reaches 1 per μm to where all do, is 0.07 eV.", "Up to 10 eV, the mean ε₂, smoothed by 0.1 eV, has peaks of 1.4 at 3.5 eV, 7.2 at 6.4 eV and 8.5 at 7.8 eV.", "Sunlight (AM1.5G) offers 1.3 mA/cm² above the band gap of 3.11 eV, of which a film 500 nm thick on a mirror, with no reflection at its front, absorbs 0.8 by direct transitions. With only the radiative loss of a perfect absorber with that gap, a film's efficiency would be 2.2%.", "The remaining notes are on the crystal's structure and ground state.", "The crystal's relaxation moved far from the starting structure.", "The ground state's band edges weren't searched for again with spin–orbit coupling, so its gap with that may be too wide."]}, "run_times": {"this_property": ["HSE06 single point with band energies (50 atoms, 12 k-points, bands at 8 k-points, spin-polarised): 3.0 min on 32 vCPUs (AMD EPYC).", "r²SCAN+U single point with independent-particle optics (50 atoms, 60 k-points, 30-point k-mesh for the optics, 442 bands, k·p interpolation between the k-points, spin-polarised): 6.3 min on 16 vCPUs (AMD EPYC).", "r²SCAN+U single point with independent-particle optics (50 atoms, 60 k-points, 1 k-point for the optics, 120 empty bands, spin-polarised): 5.0 min on 16 vCPUs (AMD EPYC).", "Together these used 4.6 vCPU-hours."]}}